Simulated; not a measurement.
{"material": "amorphous Ge₃₃Si₈S₃₀Se₂₉", "nominal_atomic_percent": {"Ge": 33.0, "S": 30.0, "Se": 29.0, "Si": 8.0}, "how_its_cells_were_made": "A learned potential (a NEP) cooled 6 melts of about 100 atoms (starting temperature 1200 K) at 0.7 K/ps, under 0.3 GPa, and another, PET-MAD, annealed them. VASP, in r²SCAN+rVV10 without spin, then relaxed each glass's atoms and volume at 0 K. The melts were cooled under a load, which was chosen to bring six trial glasses near their measured densities. So fast a quench leaves more disorder than a real glass has, and the composition may really crystallise or unmix.", "cell": "Number 5 of 6. One cell's values scatter about the glass's.", "atoms_in_the_cell": {"Ge": 33, "S": 30, "Se": 29, "Si": 8}, "structure": {"method": "A learned potential's quench, last relaxed in r²SCAN+rVV10 by our DFT code.", "cubic_cell_side_angstrom": 13.805, "positions_angstrom": {"Ge": [[1.73, 4.48, 9.71], [4.54, 7.14, 1.62], [12.0, 3.2, 11.68], [12.27, 2.58, 4.6], [1.29, 9.47, 0.49], [4.66, 0.32, 3.96], [9.77, 2.54, 4.37], [6.76, 8.53, 12.49], [0.59, 0.19, 5.23], [6.76, 12.0, 5.39], [3.76, 10.2, 13.67], [7.84, 5.66, 0.36], [13.51, 4.62, 3.96], [5.81, 11.17, 1.33], [4.92, 9.69, 8.39], [3.84, 7.03, 6.08], [7.63, 1.81, 7.2], [5.16, 9.87, 4.82], [3.19, 6.25, 8.39], [1.79, 0.65, 10.05], [5.71, 4.24, 6.76], [1.48, 11.02, 8.22], [10.91, 6.53, 5.01], [0.2, 8.95, 5.65], [12.92, 8.07, 8.05], [12.21, 11.12, 2.38], [13.23, 10.55, 12.97], [8.01, 4.33, 3.78], [9.48, 11.17, 3.73], [6.85, 0.97, 9.46], [13.2, 5.69, 7.3], [3.78, 13.32, 11.17], [6.96, 10.11, 9.87]], "S": [[0.15, 11.09, 6.28], [2.86, 2.56, 9.38], [13.54, 11.11, 10.79], [13.29, 1.11, 3.01], [4.6, 7.97, 13.11], [0.42, 7.9, 11.1], [12.32, 6.37, 3.27], [5.86, 5.23, 1.17], [6.51, 2.86, 10.6], [8.11, 13.71, 10.91], [10.4, 9.8, 2.21], [9.54, 1.28, 2.49], [11.29, 13.14, 8.85], [11.4, 12.33, 4.08], [1.15, 13.42, 8.21], [8.84, 10.92, 8.9], [13.11, 1.7, 6.43], [5.07, 0.25, 12.88], [9.19, 0.88, 5.91], [11.63, 2.47, 0.1], [9.43, 4.68, 1.73], [10.07, 2.68, 10.4], [1.03, 4.21, 2.19], [5.03, 13.49, 9.25], [10.63, 12.47, 11.95], [5.4, 1.59, 2.14], [5.13, 5.18, 8.69], [1.18, 7.2, 0.69], [11.3, 4.83, 6.42], [8.07, 2.09, 13.48]], "Se": [[5.36, 1.93, 6.37], [3.08, 11.07, 11.49], [8.6, 5.29, 11.97], [4.87, 5.3, 4.82], [12.78, 12.47, 0.52], [10.97, 7.57, 9.51], [3.79, 11.3, 7.15], [13.28, 4.21, 9.18], [2.6, 1.83, 4.42], [8.56, 10.32, 5.68], [11.37, 8.61, 6.13], [13.62, 0.79, 11.47], [5.95, 8.23, 6.69], [3.42, 8.26, 9.65], [6.08, 9.02, 2.64], [7.31, 7.78, 10.33], [8.64, 6.61, 4.48], [3.64, 12.38, 2.2], [2.06, 4.78, 12.07], [8.34, 7.97, 0.36], [7.59, 12.5, 3.07], [8.05, 4.16, 7.16], [2.99, 8.64, 4.59], [2.04, 1.42, 0.51], [1.19, 5.16, 5.77], [0.49, 10.02, 2.79], [12.15, 5.79, 12.81], [11.28, 9.21, 12.91], [6.89, 10.87, 12.13]], "Si": [[8.39, 3.06, 11.61], [12.31, 12.83, 10.71], [1.32, 2.13, 2.55], [4.07, 0.5, 0.95], [9.62, 12.52, 10.06], [9.72, 2.64, 0.9], [12.09, 7.67, 11.44], [0.57, 6.41, 12.62]]}}, "density": {"method": "The volume that VASP's r²SCAN+rVV10 gave after the learned potential's quench.", "known_error": "It was about 4% under the measured density in 32 chalcogenide glasses and films.", "g_per_cm3": 3.71}, "thermal_conductivity": {"method": "Calculated by the harmonic theory of Allen and Feldman, in r²SCAN+rVV10 without spin, by our plane-wave PAW DFT code. That relaxed the cell's atoms again at its volume, to 0.003 eV/Å, and found its force constants by perturbation theory, at 300 eV and Γ. They were interpolated to 4×4×4 wavevectors, with the long-ranged forces of the Born charges. A mode's diffusivity sums its couplings to the others by the heat flux, and we gave that sum's delta function a Gaussian's standard deviation of 0.54 meV, which is four spacings of the lower half of the modes. The modes have Bose–Einstein statistics, and the structure is frozen at every temperature. Anharmonicity, the long free paths of sound waves, any electrons' heat and a film's interfaces are left out.", "known_error": "It usually reads low, and it failed its check on changes. For about 35 chalcogenide glasses and films at room temperature, it gave a median of about 0.75 of the measured value, and 0.6 to 1.15 for eight in ten. Most bulk selenides read about 0.7, as did Ge₂Sb₂Te₅, the best-measured film, while one laboratory's films and two Te-rich glasses mostly read high. It followed the changes among bulk Ge–Ga–Se glasses, but among like tellurides it did worse than assuming none. Other temperatures are unchecked, and many such glasses soften or crystallise below 600 K.", "cautions": ["Some of these results are doubtful; see the notes after them."], "at_300_k_w_per_m_k": 0.221, "along_x_y_and_z_at_300_k_w_per_m_k": [0.219, 0.225, 0.219], "by_temperature_w_per_m_k": {"100 K": 0.19, "150 K": 0.207, "200 K": 0.214, "250 K": 0.218, "300 K": 0.221, "400 K": 0.223, "500 K": 0.225, "600 K": 0.225}, "notes_on_the_results": {"cautions": ["In this cell, some interpolated modes away from Γ are imaginary, and are left out."]}}, "dielectric_response": {"method": "Perturbation theory in r²SCAN+rVV10 by our DFT code, on one shifted k-point, with the ions' part from the harmonic modes at Γ. One soft mode can dominate that part in a cell.", "known_error": "These weren't checked against measurements, and defect levels in a quenched cell's gap can inflate them. In 99 chalcogenide cells the electronic constant was a median 6% above that of a method in VASP, and the static one 9%. In this cell, the program warned that the k-points may be too few for this response.", "electronic_dielectric_constant": 7.38, "static_dielectric_constant": 13.4, "mean_born_charges_e": {"Ge": 2.23, "S": -1.74, "Se": -1.5, "Si": 2.71}}, "run_times": ["r²SCAN+rVV10 relaxation, perturbation theory with a field and Allen–Feldman sums in our DFT code (100 atoms): 679 s on 16 vCPUs (AMD EPYC)."]}